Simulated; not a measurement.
{"formula": "Ta3B4", "space_group": "Immm", "property": "optical response and colour of a metal", "method": {"name": "r²SCAN", "program": "dft", "known_error": "In our tests on 21 metals, its reflectance near 633 nm missed the measured one by 4 percentage points in the median, but by 19 to 28 in copper, TiN and AuAl₂, and in an earlier test by 38 in VN."}, "notes": ["The spectrum is that of independent particles, without local fields or spin–orbit coupling. The free electrons' damping isn't calculated, but taken as 0.1 eV. The transitions between bands are smeared by 0.1 eV, and their lifetimes, which would smooth peaks and dips, are left out.", "A reflectance is a flat surface's at normal incidence, and the colour is that of its mirror reflection in daylight. They and ε are means over polarisations. The film is free-standing and has that mean ε, and the sunlight is AM1.5G. The sphere is far smaller than the wavelength, and a value for a range is a mean over photon energy.", "The lowest plasmon is taken as the first energy at which ε₁ rises through zero with an ε₂ under 2, or under 5 if that zero is sharp. The strongest peak of energy loss can lie far higher. Over 8 eV ε₁ often grazes zero, so the plasmon can be many eV wide, and another zero could have counted. Its energy hasn't been tested against measurement."], "values": {"unscreened_plasma_energy_of_free_electrons_eV": 6.13, "least_unscreened_plasma_energy_over_polarisations_eV": 5.69, "polarisation_of_plasmon_and_onset": "along a", "lowest_plasmon_eV": 23.73, "interband_onset_eV": null, "reflectance_percent": {"450 nm": 49, "550 nm": 51, "633 nm": 56, "650 nm": 57}, "permittivity_at_633_nm": {"ε1": -3.0, "ε2": 19}, "interband_ε2": {"0.5 eV": 57, "0.75 eV": 41, "1 eV": 34, "1.25 eV": 26, "1.5 eV": 23, "2 eV": 18, "3 eV": 15, "5 eV": 11}, "plasmonic_quality_−ε1/ε2_at_633_nm": 0.16, "colour_CIELAB": {"L*": 77, "a*": 3, "b*": 3, "C*": 5}, "sunlight_absorbed_by_an_opaque_piece_percent": 38, "daylight_through_a_10_nm_film_percent": 26, "width_of_hyperbolic_range_eV": 0.0, "absorption_of_a_small_sphere_in_water_um2_per_um3": {"400 to 700 nm": 15, "700 to 1350 nm": 5.1}, "mean_interband_ε2_from_800_to_2500_nm": 34}, "structure": {"cell": {"a": 3.134, "b": 3.288, "c": 13.997}, "sites": [["Ta", "2a", 0, 0, 0], ["Ta", "4j", 0.5, 0, 0.1851], ["B", "4i", 0, 0, 0.4359], ["B", "4j", 0.5, 0, 0.3663]], "relaxed_in": "r²SCAN", "starting_structure": "a measured one from the Crystallography Open Database"}, "ground_state": {"method": "r²SCAN", "program": "dft", "energy_above_hull_meV_per_atom": 0, "magnetic_order": "none"}, "notes_on_the_results": {"notes": ["The free electrons' plasma energy is 6.13 eV (6.7 along a, 6.0 along b and 5.7 along c). The plasmon is given for light polarised along a, where the crystal conducts best. That polarisation's ε₁ first rises through zero at 2.29 eV, but with an ε₂ of 13 that is too damped to count as a plasmon. The lowest zero that is sharp, or has little loss, is the plasmon at 23.73 eV.", "For light polarised along a, the ε₂ of the transitions between bands is already over 1 at 0.3 eV, the lowest energy that is looked at, so no onset is given. A clear window, in which it stays under 1 just above the plasmon, is looked for only where the plasmon lies under 5 eV.", "At 633 nm, depending on the polarisation, it reflects 58% along a, 55% along b and 56% along c, a contrast of 3 points.", "The absorption of a small sphere of it in water has no strong, clear peak between 0.5 and 5 eV, but rises to 40 μm² per μm³ by 5 eV. The sphere's plasmon needs ε₁ near −3.5 and a small ε₂.", "From 5.50 eV to 8 eV, the highest that is looked at, ε₁ is negative for one polarisation and positive for another, and that is the widest of several such stretches. But to count as hyperbolic it has to be larger in size than ε₂ in both, and no such range is 0.05 eV wide. Within that stretch it comes nearest at 7.76 eV, where ε is 2.2 + 9.5i along a, −1.9 + 8.2i along b and 1.4 + 8.0i along c."]}, "run_times": {"this_property": ["r²SCAN single point with independent-particle optics (7 atoms, 800 k-points, 40 empty bands): 16 min on 4 vCPUs (AMD EPYC)."]}}